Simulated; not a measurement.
{"formula": "TlBeB3O6", "space_group": "Pna2_1", "property": "relaxed structure and formation energy", "method": {"name": "r²SCAN", "program": "our DFT code", "known_error": "On oxides and halides in our tests, it missed measured formation enthalpies by 0.07 eV per atom and volumes by 1% on average. Its competing phases and elements may have used any of our builds. Put on one zero, their energies agreed within 0.13 meV per atom in nine of ten, but about one magnetic run in fifty ended in another state."}, "notes": ["A learned potential took the relaxation's first steps, and DFT finished it. No distortion of lower symmetry was looked for, except any that an order of spins or orbitals brings, so the crystal may be unstable against one.", "The values with spin–orbit coupling rest on a further run, with no atom moved. All the others leave it out. In our tests on six compounds, our DFT code and VASP differed by 0.01 eV per atom on average in the coupling's effect on the formation energy.", "The hull is built from a list of measured and predicted phases of these elements, in the same method. Most of those were relaxed by a learned potential and then loosely by DFT, which in a few left the potential's cell as it was.", "Without spin–orbit coupling, which lowers free atoms of Tl, Pb, Bi and Po, the cohesive energy is too high.", "A label such as B1 counts that element's sites, in the structure's order.", "Our list of phases has no other structure of this formula, so none was compared.", "The gap in r²SCAN is typically 20 to 30% too narrow, by our tests.", "With spin–orbit coupling a gap in r²SCAN is usually too narrow, so it needn't be nearer the real one than the gap without."], "values": {"formation_energy_eV_per_atom": -2.457, "energy_above_hull_meV_per_atom": 0, "cohesive_energy_eV_per_atom": 6.23, "band_gap_eV": 4.63, "gap_is_direct": false, "least_direct_gap_eV": 4.88, "density_g_per_cm3": 4.27, "volume_Å3_per_atom": 12.09, "magnetic_order": "none", "formation_energy_with_spin_orbit_eV_per_atom": -2.441, "band_gap_with_spin_orbit_eV": 4.37, "least_direct_gap_with_spin_orbit_eV": 4.61, "dimensions_of_bonding": 3, "is_polar": true, "nearest_neighbours_Å": {"B–O": 1.33, "Be–O": 1.6, "Tl–O": 2.62}, "neighbours": {"Tl": "6 O at 2.62 to 3.16 Å [1 more O at 3.35 Å]", "Be": "4 O (2 at 1.60, 1 at 1.66 and 1 at 1.67 Å) [BeO₄ tetrahedron, angles 106 to 113°]", "B1, B2 and B3": "3 O at 1.33 to 1.40 Å", "O1": "2 B at 1.37 and 1.40 Å (124° apart)", "O2": "1 B at 1.36 Å and 2 Be at 1.66 and 1.67 Å", "O3": "1 B at 1.33 Å, 1 Be at 1.60 Å and 1 Tl at 2.62 Å", "O4 and O5": "2 B at 1.38 to 1.39 Å (123 to 138° apart) and 1 Tl at 2.82 to 3.09 Å", "O6": "1 B at 1.34 Å, 1 Be at 1.60 Å and 2 Tl at 2.67 and 3.00 Å"}, "shortest_distances_of_other_pairs_Å": {"Be–Be": 2.91, "Tl–Be": 3.24, "Tl–B": 3.31, "Tl–Tl": 3.96}, "lowest_mixture_of_other_formulas": [{"formula": "TlB3O5", "space_group": "P2_12_12_1", "share_of_atoms": 0.614, "formation_energy_eV_per_atom": -2.339, "structure_is_from": "the Materials Project"}, {"formula": "TlBe4(BO3)3", "space_group": "Pnma", "share_of_atoms": 0.386, "formation_energy_eV_per_atom": -2.646, "structure_is_by_analogy": true}], "energy_above_that_mixture_meV_per_atom": 0}, "structure": {"cell": {"a": 9.88, "b": 12.314, "c": 4.373}, "sites": [["Tl", "4a", 0.1386, 0.0749, 0], ["Be", "4a", 0.0879, 0.5331, 0.1082], ["B", "4a", 0.0591, 0.3333, 0.2865], ["B", "4a", 0.1028, 0.7402, 0.1544], ["B", "4a", 0.24, 0.3757, 0.9261], ["O", "4a", -0.0049, 0.2476, 0.4263], ["O", "4a", 0.0297, 0.4387, 0.3469], ["O", "4a", 0.1305, 0.6436, 0.2772], ["O", "4a", 0.1601, 0.8384, 0.2338], ["O", "4a", 0.1601, 0.3016, 0.0847], ["O", "4a", 0.2203, 0.4827, 0.9508]], "relaxed_in": "r²SCAN", "before_relaxation": {"source": "a guess, made by putting other elements into another crystal's structure, and relaxing or resizing it with learned potentials", "space_group": "Pna2_1", "cell": {"a": 9.531, "b": 12.309, "c": 4.548}, "sites": [["Tl", "4a", 0.1373, 0.075, 0], ["Be", "4a", 0.0867, 0.5327, 0.0965], ["B", "4a", 0.0656, 0.3338, 0.2834], ["B", "4a", 0.0977, 0.7402, 0.1453], ["B", "4a", 0.2442, 0.3762, 0.9178], ["O", "4a", 0.0043, 0.2477, 0.4271], ["O", "4a", 0.0324, 0.4393, 0.3365], ["O", "4a", 0.1283, 0.6433, 0.2597], ["O", "4a", 0.1559, 0.8387, 0.2242], ["O", "4a", 0.1667, 0.302, 0.082], ["O", "4a", 0.2232, 0.4832, 0.9394]]}}, "notes_on_the_results": {"notes": ["Through its 6 O, Tl shares edges with 1 Be and 2 B, and corners with 2 Tl (Tl–O–Tl 101°), 1 Be and 5 B. Through its 4 O, Be shares an edge with 1 Tl, and corners with 1 Tl, 2 Be (Be–O–Be 122°) and 4 B. Through its 3 O, B1 shares an edge with 1 Tl, and corners with 2 Be and 2 B (B–O–B 123 to 124°). Through its 3 O, B2 shares corners with 3 Tl, 1 Be and 2 B (B–O–B 124 to 138°). Through its 3 O, B3 shares an edge with 1 Tl, and corners with 2 Tl, 1 Be and 2 B (B–O–B 123 to 138°).", "The formation energy is relative to hcp Tl, hcp Be, α-rhombohedral B and O₂ molecules.", "The relaxed crystal is itself among the listed phases, one built by analogy with a form of NaBeB₃O₆.", "No moments survive from a start with parallel spins.", "The band gap is indirect, from Γ to the zone-boundary point k = (0, 0.5, 0.5). The least direct gap lies at the zone-boundary point k = (0, 0.5, 0.5). Here k is in the reciprocal axes of the conventional cell."]}, "run_times": {"relaxation_and_ground_state": ["The learned potential PET-MAD, first guess at the structure, which DFT may not use (44 atoms): 17 s on 4 vCPUs (Intel Xeon).", "Our DFT code, r²SCAN single point (44 atoms, 20 k-points, spin-polarised): 26 s on 16 vCPUs (Intel Xeon).", "Our DFT code, r²SCAN single point (44 atoms, 12 k-points): 22 s on 4 vCPUs (Intel Xeon).", "Our DFT code, r²SCAN relaxation, 2 runs (44 atoms): 12 s (84 k-points, 2 steps) and 33 s (20 k-points, 8 steps) on 16 vCPUs.", "Our DFT code, r²SCAN single point with band energies, 2 runs (44 atoms, 20 k-points): 16 s (bands at 55 k-points) and 32 s (bands at 25 k-points) on 16 vCPUs.", "Our DFT code, r²SCAN+SOC single point with band energies, 2 runs (44 atoms, 12 k-points): 31 s (bands at 13 k-points) and 79 s (with a search for the band edges over many further k-points) on 16 vCPUs (Intel Xeon).", "Together these used 64 vCPU-minutes."]}}